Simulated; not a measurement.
{"material": "amorphous SiO₂/largely crystalline HfO₂ with an oxide layer of 75% Al and 25% V", "family": "dipole layers between amorphous silica and largely crystalline hafnia", "design": {"dopant": "V", "codopant": "Al", "share": 75}, "added_cations_1e14_per_cm2": {"Al": 5.44, "V": 1.81}, "method": "Learned potentials made this structure. NEP89 quenched the two films, and PET-MAD relaxed them, and then, with every mass set to 25 u, melted the middle of the stack at 5000 K, held it at 3200 K for 4.5 ps, cooled it to 1400 K in 9 ps and then to 100 K, and relaxed it. r²SCAN at 500 eV (PAW, Γ point, dipole correction) then relaxed it for up to 12 steps, towards 0.12 eV/Å. Atoms tagged 0 stayed where the potentials put them, and those tagged 2 moved as one body. The undoped stacks' and crystalline oxides' values were calculated beforehand in the DFT code, with the same PAW files. A threshold shift is the vacuum step of a blank, which is the same stack with a layer of HfO₂, less this stack's.", "check_against_measurements": "This method missed its check: for six elements, differences between mean shifts were 0.32 V off, where 0.25 was allowed and predicting no change gives 0.44. That supports a large change's direction, and not its size. The other quantities are unchecked. Measured with Al alone, in other stacks: +40 mV for each 10¹⁴/cm² (Suarez-Segovia et al., IEEE Electron Device Letters), and +0.12 V for 0.56 nm of its oxide (Zheng et al., IEEE Transactions on Electron Devices, 2022). No measured shift was compared for V.", "limits": "There is no silicon channel, gate metal or fixed charge, and the layer was put at the interface by hand. The potentials have no explicit long-range electrostatics. PET-MAD's energies favour large dipoles more than r²SCAN's do, so it probably exaggerates differences between layers. The slab's free faces can set its gap. The melt's height is fixed by an assumed volume for each oxide, which the added thickness mostly repeats.", "note": "This is one small glass. Its step scatters from glass to glass by 0.6 to 1.2 V, depending on the layer, so only the mean of many is a prediction. A state's shares are as the DFT code divides it among the atoms, and another division would give other shares.", "zero_of_the_shifts": "The blank only adds HfO₂ to HfO₂, which should shift nothing, yet its vacuum step lies 0.26 ± 0.05 V from that of the stack with no layer, for an unknown cause. So the zero of these shifts is unsure by about that much, and those from the blank were mostly more negative than the measured ones.", "threshold_shift_of_all_cells_V": {"mean": 0.284, "standard_error": 0.077, "cells": 127, "mean_from_the_stack_with_no_layer": 0.555}, "r2SCAN": {"vacuum_step_hafnia_less_silica_eV": 0.124, "slab_gap_eV": 2.58, "highest_filled_state_shares": {"O": 0.95, "Si": 0.0, "Hf": 0.04, "Al": 0.01, "V": 0.0}, "lowest_empty_state_shares": {"O": 0.24, "Si": 0.01, "Hf": 0.0, "Al": 0.01, "V": 0.73}, "threshold_shift_V": -1.946, "largest_force_left_eV_per_angstrom": 0.107, "dopants": {"Al": {"effective_coordination_number": 4.3, "oxygen_bond_angstrom": 1.798, "share_of_its_oxygens_on_Si": 0.19, "share_of_its_oxygens_on_Hf": 0.67}, "V": {"effective_coordination_number": 3.68, "oxygen_bond_angstrom": 1.711, "share_of_its_oxygens_on_Si": 0.12, "share_of_its_oxygens_on_Hf": 0.38}}, "Si_O_Si_bridges": 43, "oxygens_on_one_Si": 9, "O_O_bonds": 0}, "structure_from_the_learned_potentials": {"cell_angstrom": [10.5, 10.5, 29.0], "elements": "O O Si O O O O O O Si Si Si Si O O Si O Si O O O Si Si O O Si O O Si O O O O Si O Si Si O O Si O O O O O O O O Si O O O Si O O O O Si Si Si Si O Si Si O O O O O Si O O Hf O O Hf O Hf Hf O O O Hf Hf O O Hf O Hf O Hf O O O Hf O Hf O O O O O Hf O O O O O O O O O O O O O O O O Hf O O Hf Hf O O O Hf O O Hf Hf O O O Hf O O Hf Hf O Hf Hf Hf Al O O O O O O Al O V O O O O Al Al Al O O V Al O", "tags": "1100100101001000111011101110101010011110011010010110010101100001001110102121212121212111222222121111122122221112111121111112112222112222122121221111111111111111111111", "positions_angstrom": [[10.067, 4.716, 12.104], [10.201, 7.426, 11.819], [0.344, 5.976, 6.308], [9.718, 9.804, 5.496], [3.993, 3.853, 10.579], [4.152, 6.838, 7.994], [7.251, 0.693, 5.38], [6.831, 7.763, 10.335], [0.529, 8.757, 7.615], [3.278, 7.136, 13.339], [0.458, 9.596, 8.987], [3.5, 6.407, 6.567], [2.725, 7.913, 10.593], [6.832, 5.11, 6.858], [0.654, 3.058, 8.039], [5.507, 4.121, 6.726], [7.024, 10.457, 9.964], [7.244, 6.193, 10.495], [5.958, 5.248, 10.329], [6.113, 8.684, 8.0], [2.075, 4.238, 12.116], [5.428, 3.799, 9.831], [6.871, 9.114, 11.214], [4.323, 5.068, 6.111], [8.242, 9.154, 12.033], [9.792, 8.97, 11.499], [4.003, 5.897, 12.52], [5.189, 3.599, 8.234], [0.077, 2.072, 9.244], [5.562, 2.706, 5.854], [8.134, 5.696, 9.245], [8.28, 10.356, 7.584], [5.612, 9.372, 12.126], [6.818, 10.139, 8.267], [4.544, 0.043, 5.464], [0.653, 3.542, 12.017], [3.217, 5.078, 11.346], [8.293, 8.69, 15.762], [9.65, 9.226, 9.875], [5.759, 1.071, 6.017], [3.595, 9.379, 7.615], [2.646, 8.104, 12.196], [6.478, 2.606, 10.289], [9.48, 6.137, 7.237], [0.401, 2.425, 13.25], [8.721, 3.647, 7.588], [3.735, 7.748, 5.605], [1.644, 8.889, 9.889], [0.486, 8.895, 5.981], [8.946, 1.879, 9.427], [7.949, 6.055, 11.93], [1.92, 6.02, 6.785], [4.563, 8.34, 8.419], [8.353, 1.499, 11.933], [1.916, 9.595, 5.536], [4.17, 8.431, 9.979], [0.292, 7.362, 5.411], [0.601, 2.77, 14.992], [7.75, 1.622, 10.484], [8.717, 0.44, 6.112], [3.476, 9.358, 5.986], [0.119, 4.393, 5.829], [10.071, 3.192, 6.823], [9.457, 6.162, 12.576], [9.642, 1.796, 6.111], [0.574, 0.648, 8.611], [6.779, 0.258, 14.091], [0.584, 2.617, 10.674], [9.483, 6.4, 14.154], [8.234, 5.179, 7.725], [4.286, 8.039, 14.216], [5.866, 0.78, 7.614], [6.614, 5.911, 22.093], [1.066, 1.486, 15.844], [4.865, 7.025, 21.802], [2.774, 5.303, 15.97], [6.612, 4.538, 23.565], [3.81, 10.209, 18.502], [1.366, 3.248, 23.193], [7.158, 0.271, 19.725], [3.116, 4.539, 23.564], [5.32, 8.812, 18.19], [8.365, 8.498, 23.189], [0.959, 9.088, 19.424], [1.367, 9.753, 21.606], [9.322, 6.155, 17.204], [7.013, 1.583, 18.227], [3.464, 0.918, 20.07], [3.114, 5.911, 22.09], [3.114, 9.788, 23.565], [10.115, 0.665, 22.089], [10.115, 4.541, 23.566], [3.115, 2.098, 23.62], [6.615, 7.348, 23.618], [9.063, 4.066, 17.129], [1.366, 4.502, 21.609], [9.872, 7.554, 15.771], [10.066, 2.9, 20.382], [2.328, 6.52, 14.487], [0.388, 3.707, 17.904], [4.038, 6.833, 16.988], [8.363, 4.503, 21.61], [8.365, 3.247, 23.193], [1.739, 5.808, 17.537], [10.115, 2.1, 23.617], [3.114, 7.347, 23.616], [4.865, 1.776, 21.802], [10.115, 7.35, 23.617], [4.655, 4.494, 15.778], [3.134, 5.948, 19.967], [4.862, 4.574, 18.52], [8.363, 9.752, 21.605], [4.174, 0.288, 14.057], [9.756, 8.213, 19.958], [10.241, 5.801, 19.991], [0.703, 8.743, 14.915], [8.364, 7.027, 21.801], [3.212, 9.589, 16.542], [6.515, 6.512, 19.89], [1.295, 10.048, 16.212], [2.436, 3.151, 19.358], [6.627, 2.815, 19.915], [4.446, 2.774, 19.75], [6.614, 0.662, 22.092], [8.981, 2.136, 18.136], [4.933, 1.576, 18.168], [10.114, 9.791, 23.559], [1.366, 8.498, 23.189], [4.864, 9.749, 21.608], [1.366, 1.779, 21.802], [8.518, 6.638, 19.118], [0.471, 1.988, 18.943], [4.866, 4.5, 21.607], [6.616, 2.098, 23.618], [6.615, 9.789, 23.564], [4.865, 8.495, 23.191], [8.235, 4.617, 18.93], [8.364, 1.778, 21.801], [3.114, 0.662, 22.093], [1.434, 4.952, 19.292], [1.364, 7.028, 21.8], [4.665, 6.888, 18.991], [10.114, 5.913, 22.093], [4.866, 3.247, 23.191], [8.359, 3.386, 20.174], [9.447, 0.58, 14.586], [7.931, 8.507, 18.446], [7.346, 0.215, 16.836], [7.01, 3.376, 16.878], [5.786, 9.032, 15.686], [6.569, 6.112, 17.087], [9.721, 0.958, 12.948], [0.095, 10.198, 12.118], [5.798, 4.65, 17.036], [2.968, 8.556, 19.326], [9.674, 3.398, 15.36], [0.341, 8.736, 17.473], [10.077, 0.21, 19.837], [6.879, 8.975, 17.116], [4.268, 8.255, 16.019], [8.05, 10.399, 15.237], [1.777, 3.844, 15.095], [2.62, 6.269, 10.37], [5.392, 9.796, 13.927], [8.536, 9.612, 19.781], [1.682, 0.276, 18.308]]}, "structure_after_r2SCAN": {"cell_angstrom": [10.5, 10.5, 29.0], "elements": "O O Si O O O O O O Si Si Si Si O O Si O Si O O O Si Si O O Si O O Si O O O O Si O Si Si O O Si O O O O O O O O Si O O O Si O O O O Si Si Si Si O Si Si O O O O O Si O O Hf O O Hf O Hf Hf O O O Hf Hf O O Hf O Hf O Hf O O O Hf O Hf O O O O O Hf O O O O O O O O O O O O O O O O Hf O O Hf Hf O O O Hf O O Hf Hf O O O Hf O O Hf Hf O Hf Hf Hf Al O O O O O O Al O V O O O O Al Al Al O O V Al O", "tags": "1100100101001000111011101110101010011110011010010110010101100001001110102121212121212111222222121111122122221112111121111112112222112222122121221111111111111111111111", "positions_angstrom": [[10.057, 4.754, 12.067], [10.168, 7.441, 11.795], [0.344, 5.976, 6.308], [9.718, 9.804, 5.496], [3.977, 3.891, 10.567], [4.152, 6.838, 7.994], [7.251, 0.693, 5.38], [6.866, 7.781, 10.294], [0.529, 8.757, 7.615], [3.198, 7.211, 13.282], [0.458, 9.596, 8.987], [3.5, 6.407, 6.567], [2.716, 7.924, 10.553], [6.832, 5.11, 6.858], [0.654, 3.058, 8.039], [5.507, 4.121, 6.726], [7.015, 10.47, 9.947], [7.237, 6.207, 10.472], [5.942, 5.282, 10.281], [6.113, 8.684, 8.0], [2.058, 4.239, 12.098], [5.412, 3.821, 9.83], [6.864, 9.118, 11.197], [4.323, 5.068, 6.111], [8.224, 9.177, 12.03], [9.774, 8.986, 11.494], [3.959, 5.971, 12.482], [5.189, 3.599, 8.234], [0.071, 2.07, 9.247], [5.562, 2.706, 5.854], [8.143, 5.687, 9.241], [8.28, 10.356, 7.584], [5.572, 9.342, 12.054], [6.818, 10.139, 8.267], [4.544, 0.043, 5.464], [0.626, 3.565, 12.016], [3.185, 5.106, 11.337], [8.012, 8.778, 15.571], [9.645, 9.224, 9.862], [5.759, 1.071, 6.017], [3.595, 9.379, 7.615], [2.605, 8.182, 12.127], [6.467, 2.628, 10.268], [9.48, 6.137, 7.237], [0.291, 2.47, 13.241], [8.721, 3.647, 7.588], [3.735, 7.748, 5.605], [1.659, 8.906, 9.84], [0.486, 8.895, 5.981], [8.936, 1.878, 9.398], [7.917, 6.06, 11.907], [1.92, 6.02, 6.785], [4.563, 8.34, 8.419], [8.336, 1.52, 11.898], [1.916, 9.595, 5.536], [4.174, 8.422, 9.967], [0.292, 7.362, 5.411], [0.293, 2.929, 14.978], [7.735, 1.643, 10.458], [8.717, 0.44, 6.112], [3.476, 9.358, 5.986], [0.119, 4.393, 5.829], [10.071, 3.192, 6.823], [9.42, 6.179, 12.558], [9.642, 1.796, 6.111], [0.574, 0.648, 8.611], [6.604, 0.424, 13.926], [0.562, 2.625, 10.674], [9.384, 6.421, 14.127], [8.234, 5.179, 7.725], [4.158, 8.119, 14.188], [5.866, 0.78, 7.614], [6.296, 6.08, 21.877], [0.744, 1.708, 15.932], [4.547, 7.194, 21.586], [2.463, 5.495, 15.85], [6.295, 4.707, 23.349], [3.489, 10.411, 18.314], [1.049, 3.417, 22.977], [6.818, 0.417, 19.512], [2.798, 4.708, 23.348], [4.997, 8.964, 17.898], [8.047, 8.667, 22.973], [0.661, 9.248, 19.287], [1.05, 9.922, 21.39], [8.991, 6.338, 17.079], [6.674, 1.746, 18.029], [3.142, 1.118, 19.869], [2.796, 6.08, 21.874], [2.797, 9.957, 23.349], [9.797, 0.834, 21.873], [9.797, 4.71, 23.35], [2.797, 2.267, 23.404], [6.297, 7.517, 23.402], [8.686, 4.278, 16.947], [1.049, 4.671, 21.393], [9.64, 7.692, 15.689], [9.801, 3.094, 20.164], [2.11, 6.609, 14.288], [0.023, 3.916, 17.686], [3.724, 6.984, 16.864], [8.045, 4.672, 21.394], [8.047, 3.416, 22.976], [1.345, 6.058, 17.351], [9.797, 2.268, 23.401], [2.796, 7.516, 23.399], [4.547, 1.945, 21.586], [9.797, 7.52, 23.401], [4.304, 4.649, 15.579], [2.786, 6.104, 19.758], [4.554, 4.755, 18.332], [8.046, 9.921, 21.389], [3.969, 0.395, 13.732], [9.455, 8.404, 19.794], [9.914, 5.977, 19.795], [0.495, 8.822, 14.791], [8.047, 7.196, 21.585], [2.906, 9.772, 16.36], [6.177, 6.7, 19.692], [0.972, 10.2, 16.061], [2.111, 3.326, 19.092], [6.304, 2.967, 19.718], [4.133, 2.964, 19.55], [6.297, 0.831, 21.876], [8.601, 2.39, 18.04], [4.605, 1.746, 17.955], [9.796, 9.96, 23.342], [1.048, 8.667, 22.973], [4.547, 9.918, 21.392], [1.049, 1.948, 21.586], [8.188, 6.811, 18.974], [0.169, 2.169, 18.705], [4.548, 4.669, 21.391], [6.298, 2.267, 23.402], [6.298, 9.958, 23.348], [4.548, 8.664, 22.975], [7.881, 4.805, 18.751], [8.047, 1.948, 21.585], [2.797, 0.831, 21.877], [1.078, 5.112, 19.088], [1.047, 7.197, 21.584], [4.312, 7.087, 18.861], [9.796, 6.082, 21.877], [4.548, 3.416, 22.975], [8.066, 3.521, 19.942], [9.362, 0.57, 14.526], [7.622, 8.666, 18.282], [7.202, 0.375, 16.678], [6.651, 3.536, 16.676], [5.523, 9.344, 15.553], [6.278, 6.261, 16.796], [9.694, 0.983, 12.906], [0.077, 10.235, 12.073], [5.46, 4.828, 16.825], [2.701, 8.729, 19.166], [9.309, 3.481, 15.202], [0.006, 8.926, 17.313], [9.761, 0.396, 19.615], [6.638, 9.155, 16.938], [4.069, 8.468, 15.999], [7.859, 10.506, 15.075], [1.432, 4.034, 15.016], [2.582, 6.282, 10.335], [5.215, 9.927, 13.79], [8.232, 9.796, 19.58], [1.404, 0.408, 18.163]]}, "run_times": ["melt and quench of 2 cells with the learned potential PET-MAD, 64 runs (166 atoms): 2,394 to 5,449 s each on 4 vCPUs (AMD EPYC, Intel Xeon).", "r²SCAN relaxation, 128 runs (166 atoms): 111 to 646 s each on 16 vCPUs (AMD EPYC, Intel Xeon).", "HSE06 single point, 4 runs (166 atoms): 408 to 1,117 s each on 16 vCPUs (AMD EPYC, Intel Xeon)."]}